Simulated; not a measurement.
{"formula": "ErSF", "space_group": "P4/nmm", "property": "dielectric response", "method": {"name": "r²SCAN perturbation theory, at 0 K", "program": "our DFT code", "known_error": "In our tests against measurements, in r²SCAN, electronic permittivities of main-group and closed-shell compounds were typically 4% too high (65 crystals), and static ones under 20 were 4% off (85, mostly measured at room temperature), but no tested crystal had 4f in the core without being an oxide."}, "notes": ["The indices and the reflectance, at normal incidence, hold well below the gap and above the vibrations, and the polarisability is by Clausius and Mossotti's relation. A single permittivity is a mean over directions, and the single index and the reflectance follow from the mean electronic permittivity. The principal indices are listed lowest first, and the birefringence is their spread.", "Tensors have x along a and y in the plane of a and b, and a Born tensor is that of the atom at its site's listed position, with a row for each direction of the field.", "The listed frequencies are harmonic, at Γ and transverse, with each degenerate set given once. Stability away from Γ wasn't calculated.", "The remaining notes are on the crystal's structure and ground state.", "Er is calculated as trivalent, with its 4f electrons held in the core, so their moment and levels are left out. Its PAW file is pslibrary's, regenerated with an added f projector that was set by agreement with VASP.", "The gap in r²SCAN is typically 20 to 30% too narrow, by our tests."], "caution": "The crystal's structure or ground state is in some doubt; see the notes after the results.", "values": {"static_permittivity": 15.5, "electronic_permittivity": 5.35, "ionic_permittivity": 10.1, "refractive_index": 2.31, "principal_refractive_indices": [2.114, 2.405, 2.405], "birefringence": 0.291, "reflectance_below_the_gap": 0.157, "electronic_polarisability_Å3_per_formula_unit": 6.61, "static_permittivity_tensor": [[16.0, 0, 0], [0, 16.0, 0], [0, 0, 14.4]], "electronic_permittivity_tensor": [[5.78, 0, 0], [0, 5.78, 0], [0, 0, 4.47]], "born_charges_e": [{"site": "Er", "mean": 3.88, "tensor": [[3.96, 0, 0], [0, 3.96, 0], [0, 0, 3.71]]}, {"site": "S", "mean": -2.21, "tensor": [[-2.61, 0, 0], [0, -2.61, 0], [0, 0, -1.4]]}, {"site": "F", "mean": -1.67, "tensor": [[-1.35, 0, 0], [0, -1.35, 0], [0, 0, -2.31]]}], "infrared_active_frequencies_cm-1": [195, 195, 224, 378], "permittivity_that_each_adds": [3.09, 4.89, 1.91, 0.21], "other_optical_frequencies_cm-1": [86, 158, 274, 281, 297, 345], "highest_polar_longitudinal_frequency_cm-1": 433}, "structure": {"origin_choice": 2, "cell": {"a": 3.722, "c": 6.759}, "sites": [["Er", "2c", 0.25, 0.25, 0.2258], ["S", "2c", 0.25, 0.25, 0.645], ["F", "2a", 0.75, 0.25, 0]], "relaxed_in": "r²SCAN", "starting_structure": "a measured one from the Crystallography Open Database"}, "ground_state": {"method": "r²SCAN", "program": "our DFT code", "energy_above_hull_meV_per_atom": 0, "magnetic_order_without_4f_moments": "none"}, "notes_on_the_results": {"notes": ["Of the 10.1 that the ions add to the mean permittivity, 4.89 comes from the vibration at 195 cm⁻¹ (kinetic energy 77% F and 17% Er), 3.09 from that at 195 cm⁻¹ (52% S, 25% F and 23% Er) and 1.91 from that at 224 cm⁻¹ (79% S and 15% F). The polar vibrations' mean frequency, weighted by what each adds and taken over inverse squares, is 202 cm⁻¹.", "The lowest optical vibration's kinetic energy is 96% Er, and the highest one's 67% F and 33% S.", "The structure's symmetry forbids piezoelectricity.", "The remaining notes are on the crystal's structure and ground state.", "Learned potentials relaxed some other structures of this formula and put them higher, and DFT didn't calculate them, so one may still be lower."]}, "run_times": {"this_property": ["Our DFT code, r²SCAN DFPT Γ-point phonons, permittivity and Born charges with their ground state (6 atoms, 150 k-points, 600-point k-mesh for the field's response in a reduced basis, 1,568-point k-mesh for the sum of the electric susceptibility): 1.9 min on 4 vCPUs (AMD EPYC)."]}}